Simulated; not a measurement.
{"material": "amorphous B₅₈Si₄₂ oxynitride with 7% N", "family": "silicate glasses and oxynitrides", "design": {"base": "Si", "second": "B", "second_percent": 58, "third": null, "third_percent": 0, "fourth": null, "fourth_percent": 0, "nitrogen": 7}, "nominal_atomic_percent": {"B": 21.87, "N": 4.36, "O": 57.93, "Si": 15.84}, "method": "The learned potential PET-MAD-S 1.6 cooled 6 melts of about 101 atoms (starting temperature 4000 to 4500 K) at 110 to 120 K/ps, with its pressure corrected to DFT's, to 45% of their starting temperature, and then to 300 K in a few ps. r²SCAN+rVV10 then relaxed each glass's atoms and volume at 0 K. Springs kept the hot anions from pairing. So fast a quench leaves more disorder than a real glass has, and the composition may really crystallise or unmix. VASP then calculated the cells in r²SCAN+rVV10 at one k-point, without spin. A cell counts as relaxed if no force is over 0.15 eV/Å. A learned potential proposes how the ions follow a strain or a field, and directions in which it slides are pinned. That can leave one cell's modulus a fifth too high. The moduli are Voigt's averages, an upper bound. Neighbours are counted within 1.32 times the cation's usual distance to its three nearest anions, and their means are over the cations. The mean bond length averages each kind of bond's median. The formation energy is from the elements' crystals and molecules, whose runs had their own cutoff and k-meshes, with no correction. The electrons' responses are plain r²SCAN's. The spectrum is of independent electrons on a finer mesh, with the empty bands raised by HSE06's shift. Tauc's line is fitted where α is 30,000 to 200,000 per cm, and no gap is given where it ends well below the cells' lowest transitions. The index is at 633 nm, from ε∞ in a finite field, with that spectrum's dispersion.", "check_against_measurements": {"summary": "Against measurements on dense films and bulk glasses of oxides and oxynitrides, this method's mean error, and its root-mean-square error in a change, were: density 1% low and 5% (45 cases); Young's modulus 18% low and 21% (29 cases); index 1% high and 3% (34 cases); dielectric constant κ 3% low and 37% (76 cases); Tauc gap 13% low and 23% (31 cases, and 1 with no value). Over amorphous materials of all sorts, they were 1% high and 2% for 50 bond lengths, and 1% high and 13% for 53 coordination numbers. No formation energy or thermal conductivity was compared.", "properties": {"density": {"bar": "met", "least_change_taken_as_resolved": "12%"}, "Young's modulus": {"bar": "missed, with an error in a change of 21% (23% among films), against a bar of 11% and 64% for predicting no change", "least_change_taken_as_resolved": "26%"}, "refractive index": {"bar": "missed, with an error in a change of 4.1% among films, against a bar of 3.5% and 19% for predicting no change", "least_change_taken_as_resolved": "7%"}, "dielectric constant κ": {"bar": "missed, with an error in a change of 37% (45% among films), against a bar of 15% and 90% for predicting no change", "least_change_taken_as_resolved": "57%"}, "Tauc gap": {"bar": "missed, with an error in a change of 23%, against a bar of 9% and 39% for predicting no change", "least_change_taken_as_resolved": "26%"}, "mean bond length": {"bar": "missed, with an error in a change of 2.7% among films, against a bar of 2% and 22% for predicting no change", "least_change_taken_as_resolved": "4%"}, "mean coordination number": {"bar": "missed, with an error in a change of 13% (15% among films), against a bar of 10% and 69% for predicting no change", "least_change_taken_as_resolved": "17%"}}}, "density_g_per_cm3": {"mean": 2.073, "standard_error": 0.047, "cells": 6}, "youngs_modulus_gpa": {"mean": 44.046, "standard_error": 4.162, "cells": 5}, "refractive_index": {"mean": 1.504, "standard_error": 0.018, "cells": 4}, "static_dielectric_constant": {"mean": 3.791, "standard_error": 0.124, "cells": 4}, "tauc_gap_ev": {"mean": 6.333, "standard_error": 0.272, "cells": 4}, "mean_coordination": {"mean": 3.404, "standard_error": 0.008, "cells": 6}, "mean_bond_length_angstrom": {"mean": 1.502, "standard_error": 0.002, "cells": 6}, "formation_energy_ev_per_atom": {"mean": -2.581, "standard_error": 0.009, "cells": 6}, "reuss_lower_bound_on_youngs_modulus_gpa": 36.63, "neighbours": {"B": {"N": {"number": 0.326, "median_distance_angstrom": 1.455}, "O": {"number": 2.652, "median_distance_angstrom": 1.367}}, "N": {"B": {"number": 1.654, "median_distance_angstrom": 1.455}, "Si": {"number": 1.154, "median_distance_angstrom": 1.727}}, "O": {"B": {"number": 0.997, "median_distance_angstrom": 1.367}, "Si": {"number": 1.006, "median_distance_angstrom": 1.622}}, "Si": {"N": {"number": 0.312, "median_distance_angstrom": 1.727}, "O": {"number": 3.677, "median_distance_angstrom": 1.622}}}, "spectrum": {"note": "Near and below the gap it includes the defect states that so fast a quench leaves.", "photon_energy_ev": [5.3, 5.8, 6.3, 6.8, 7.3, 7.8, 8.3, 8.8, 9.3], "epsilon_2": [0.0, 0.001, 0.014, 0.096, 0.19, 0.306, 0.398, 0.669, 1.126]}, "notes_on_the_results": {"remarks": ["Cell 5 gave no elastic constants. They came out unstable, which this method's noise can cause.", "HSE06's highest filled and lowest empty levels at Γ, which may be a defect's, lie 6.23, 5.96, 5.59, 6.14 eV apart in the cells. It puts the six levels on each side of the gap 1.03 eV further apart, on average, than r²SCAN does.", "Tauc's line is fitted to the cells' mean r²SCAN spectrum of independent electrons, raised by that much, where α is 30,000 to 200,000 cm⁻¹. α first reaches 10,000 cm⁻¹ at 6.70 eV and 100,000 cm⁻¹ at 8.40 eV.", "The cells' own indices are 1.459, 1.545, 1.506, 1.502, and those cells' mean density is 2.090 g/cm³."]}, "run_times": ["melt and quench on the learned potential PET-MAD-S 1.6 (with VASP's single points, to correct its pressure), 6 runs (98 to 103 atoms): 5,939 to 7,360 s each on 4 vCPUs (AMD EPYC).", "r²SCAN+rVV10 relaxation in VASP, 6 runs (98 to 103 atoms): 276 to 641 s each on 16 vCPUs (AMD EPYC, Intel Xeon).", "r²SCAN response to a field in VASP, 4 runs (98 to 103 atoms): 962 to 1,649 s each on 16 vCPUs (AMD EPYC, Intel Xeon).", "r²SCAN+rVV10 force constants in VASP, 4 runs (98 to 103 atoms): 497 to 801 s each on 16 vCPUs (AMD EPYC).", "r²SCAN+rVV10 elastic constants in VASP, 5 runs (98 to 103 atoms): 677 to 1,510 s each on 16 vCPUs (AMD EPYC).", "HSE06 levels in VASP, 4 runs (98 to 103 atoms): 98 to 146 s each on 16 vCPUs (AMD EPYC, Intel Xeon).", "r²SCAN optical spectrum in VASP, 4 runs (98 to 103 atoms): 524 to 787 s each on 16 vCPUs (AMD EPYC, Intel Xeon).", "r²SCAN response to a field in VASP (again, by damped steps, as the Born charges had missed their sum rule), 2 runs (98 to 101 atoms): 1,489 to 1,840 s each on 16 vCPUs (AMD EPYC).", "r²SCAN+rVV10 elastic constants in VASP, with no result: 973 s on 16 vCPUs (AMD EPYC)."]}